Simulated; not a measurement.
{"formula": "BaSrGa", "space_group": "I4mm", "property": "magnetic moments under pressure", "method": {"name": "r²SCAN+rVV10, from cells of slightly less and more volume with the shape and atoms relaxed, at 0 K", "program": "dft", "known_error": "In our tests of r²SCAN on three strongly magnetic metals, the net moment's fall with pressure was within 12% of the measured one in two of them, but three times too small in YFe₂, and in 29 crystals whose d ln m/d ln V was 1 or more, another meta-GGA found no magnetic order in half, and typically differed by a factor of two in the rest."}, "notes": ["Its molecules, chains or layers are only weakly bound to one another, so the modulus, and any slope per GPa, is rough."], "caution": "The crystal's structure or ground state is in some doubt; see the notes after the results.", "values": {"log_moment_slope_with_log_volume": 1.97, "hydrostatic_bulk_modulus_GPa": 17.9}, "structure": {"cell": {"a": 4.018, "c": 14.702}, "sites": [["Ba", "2a", 0, 0, 0], ["Sr", "2a", 0, 0, 0.2519], ["Ga", "2a", 0, 0, 0.6368]], "relaxed_in": "r²SCAN+rVV10", "starting_structure": "a calculated one from the Alexandria database"}, "ground_state": {"method": "r²SCAN+rVV10", "program": "dft", "energy_above_hull_meV_per_atom": 37, "magnetic_order": "ferromagnetic", "kind_of_order_is_decided_in_this_method": false}, "notes_on_the_results": {"notes": ["With 2% less and more volume (steps of 0.02 in ln V), and the shape and atoms relaxed, in the same magnetic order, the pressure changes by +0.37 and −0.35 GPa, which is a bulk modulus of 17.9 GPa. Each 1% of volume changes a by 0.23% and c by 0.53%.", "The integral of the spin density's size, which is 0.14 μB per atom, changes by −4.26% when squeezed and by +3.61% when stretched, so d ln m/d ln V is 1.97. The net moment changes by −0.012 and +0.012 μB per formula unit.", "The remaining notes are on the crystal's structure and ground state.", "The magnetic order is undecided, since no order with opposed spins was tried. DFT often gives a metal weak moments that the real one lacks, so this one's may not be real."]}, "run_times": {"this_property": ["r²SCAN+rVV10 relaxation in a fixed cell, 5 runs (3 atoms, 1,728 k-points, spin-polarised): from 15 s (1 step) to 39 s (3 steps) on 16 vCPUs, summing to 2.0 min."]}}